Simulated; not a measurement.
{"material": "Bi(0001) on LiCl(001) (rock salt structure)", "family": "metal films on oxides and halides", "design": {"metal": "Bi(0001)", "substrate": "LiCl(001)"}, "interface": "Bi(0001) on LiCl(001) (rock salt structure)", "metal_structure": "α-arsenic", "model": "A clean film on a clean face, at 0 K. It is strained to a common cell with at least six of its atoms to a layer, and never to a smaller one or a multiple of that, even where the two lattices match, so it usually meets the face at many different sites. The work of adhesion is the work to part them, or twice the metal's surface energy if that is less. The contact angle follows from it by the Young–Dupré equation.", "method": "r²SCAN+rVV10 with PAW, in the DFT code. The learned potential PET-MAD searched for the face's reconstruction and the film's placing, and DFT relaxed the lowest that it found, with the ceramic's lower half held and the film's outer layers rigid. There is no dipole correction. Each material's crystal, the ceramic's surface energy and the metal's were calculated once beforehand, and aren't among this design's timed runs. The crystals are from the DFT code, and a surface energy whose method isn't given above is from the DFT code.", "check_against_measurements": {"summary": "The work of adhesion was compared with published wetting, mostly read at second hand (Harding 1970, Ogino 1973, Li 1992, Gladkikh 2015, and others). Nearly all is of liquid drops, whose works were divided by 0.78, the median ratio of the liquids' measured tensions to the calculated surface energies. On 46 pairs, changes were 0.73 J/m² off, against 0.84 for predicting none, but changes of substrate alone were no better than predicting none, and Fe, Co and Ni on silica came out about 1 J/m² too low. So the least change is supported only for a change of metal. A single contact angle, fitted to all pairs, does better, at 0.60. Pairs that reacted in the laboratory were left out, though some are allowed here, such as Ti on MgO. The angle was not scored, and the height and the barrier are unchecked. Three pairs that were found later, on Y₂O₃ and BaTiO₃, were missed by 0.4 to 0.6 J/m², and leave those figures nearly as they are. Only 16 of the listed crystals were compared, so the rest are unchecked, as are films of Sb, Bi and compounds.", "properties": {"work of adhesion": {"bar": "missed, with an error in a change of 0.73 J/m² where at most 0.45 was allowed, and 73% of signs right where 80% were needed", "least_change_taken_as_resolved": "0.8 J/m²"}}, "failed": {"a work of adhesion's change between two substrates": "an error in a change of 0.68 J/m², against a bar of 0.45 and 0.60 for predicting no change"}}, "known_limit": "The work to part is the strained film's, while the metal's surface energy is the unstrained one. The contact angle, the cap on the work of adhesion and any interface energy therefore mix the two, and may be biased where the strain changes the film's area by over 5%, as it does in this cell. The size of that bias wasn't calculated.", "warnings": ["To fit the cell, the film is strained by over 7% in one direction, far more than a thick film would hold. The work to part is that strained film's, while the metal's surface energy, which sets the contact angle and caps the work of adhesion, is the unstrained one.", "There is no spin–orbit coupling, which weakens the bonds of metallic bismuth, and lowers the conduction edge of a compound of lead or bismuth."], "work_of_adhesion_J_per_m2": 0.23, "work_to_part_J_per_m2": 0.23, "work_to_part_before_sides_relax_J_per_m2": 0.23, "work_to_part_by_PET_MAD_J_per_m2": 0.09, "given_back_as_sides_relax_J_per_m2": {"film": 0.0, "ceramic": 0.0}, "contact_angle_degrees": null, "metal_surface_energy_J_per_m2": 0.31, "ceramic_surface_energy_mean_of_both_faces_J_per_m2": 0.29, "first_layer_above_highest_ceramic_atom_angstrom": 3.34, "first_layer_to_nearest_ceramic_atom": {"Bi–Cl": {"least_angstrom": 3.78, "mean_angstrom": 3.91, "film_atoms": 7, "film_atoms_near_the_least": 7, "near_means_within_angstrom": 0.35}, "Bi–Li": {"least_angstrom": 3.48, "mean_angstrom": 3.64, "film_atoms": 7, "film_atoms_near_the_least": 6, "near_means_within_angstrom": 0.35}}, "in_the_top_angstrom_of_a_cell_of_the_bare_face": "1 Cl and 1 Li", "area_angstrom2": 116.1, "film_principal_strains": [0.0316, -0.0914], "angle_as_laid_between_film_shortest_in_plane_bond_and_face_shortest_repeat_degrees": 0.0, "k_mesh": [3, 2, 1], "electron_barrier_with_HSE06_edges_eV": 3.91, "ceramic_HSE06_gap_on_its_mesh_eV": 7.9, "barrier_range_over_the_middle_atoms_eV": 0.17, "barrier_definition": "The bulk's HSE06 conduction edge, lined up on the electrostatic potential at the slab's middle atoms, less the slab's r²SCAN+rVV10 Fermi level. The range is the span of those atoms' line-ups. That span is between single sites of a thin, relaxed slab, and isn't the mean's error. In 173 test designs the innermost atoms alone moved the mean by at most about 0.25 eV.", "crystals": ["LiCl is indexed in Fm-3m, with a = 5.080 Å, as DFT relaxed it. It started from the Crystallography Open Database's entry 1010326, which PET-MAD relaxed first.", "Bi is indexed in R-3m, with a = 4.521 Å, c = 12.034 Å, as DFT relaxed it. It started from the Crystallography Open Database's entry 9009658, which PET-MAD relaxed first."], "structure_relaxed_by_PET_MAD": {"cell_angstrom": [[3.592, 7.184, 0.0], [-14.368, 3.592, 0.0], [0.0, 0.0, 32.599]], "elements": ["Cl", "Cl", "Cl", "Cl", "Cl", "Cl", "Cl", "Cl", "Cl", "Li", "Li", "Li", "Li", "Li", "Li", "Li", "Li", "Li", "Cl", "Cl", "Cl", "Cl", "Cl", "Cl", "Cl", "Cl", "Cl", "Li", "Li", "Li", "Li", "Li", "Li", "Li", "Li", "Li", "Cl", "Cl", "Cl", "Cl", "Cl", "Cl", "Cl", "Cl", "Cl", "Li", "Li", "Li", "Li", "Li", "Li", "Li", "Li", "Li", "Cl", "Cl", "Cl", "Cl", "Cl", "Cl", "Cl", "Cl", "Cl", "Li", "Li", "Li", "Li", "Li", "Li", "Li", "Li", "Li", "Bi", "Bi", "Bi", "Bi", "Bi", "Bi", "Bi", "Bi", "Bi", "Bi", "Bi", "Bi", "Bi", "Bi", "Bi", "Bi", "Bi", "Bi", "Bi", "Bi", "Bi", "Bi", "Bi", "Bi", "Bi", "Bi", "Bi", "Bi", "Bi", "Bi", "Bi", "Bi", "Bi", "Bi", "Bi", "Bi", "Bi", "Bi", "Bi", "Bi", "Bi", "Bi"], "positions_angstrom": [[-8.981, 5.385, 5.5], [-8.981, 8.977, 5.5], [-5.389, 5.385, 5.5], [-5.389, 8.977, 5.5], [-1.797, 5.385, 5.5], [-5.389, 1.793, 5.5], [-12.573, 5.385, 5.5], [1.795, 5.385, 5.5], [-1.797, 1.793, 5.5], [-10.778, 3.589, 5.667], [-10.778, 7.181, 5.667], [-7.186, 3.589, 5.667], [-7.186, 7.181, 5.667], [-3.594, 3.589, 5.667], [-3.594, 7.181, 5.667], [3.59, 7.181, 5.667], [-0.002, 3.589, 5.667], [-0.002, 7.181, 5.667], [-10.776, 3.592, 8.105], [-10.776, 7.184, 8.105], [-7.184, 3.592, 8.105], [-7.184, 7.184, 8.105], [-3.592, 3.592, 8.105], [-3.592, 7.184, 8.105], [0.0, 0.0, 8.105], [0.0, 3.592, 8.105], [0.0, 7.184, 8.105], [-8.98, 5.388, 8.105], [-8.98, 8.98, 8.105], [-5.388, 5.388, 8.105], [-5.388, 8.98, 8.105], [-1.796, 5.388, 8.105], [-5.388, 1.796, 8.105], [-12.572, 5.388, 8.105], [1.796, 5.388, 8.105], [-1.796, 1.796, 8.105], [-8.977, 5.391, 10.697], [-8.984, 8.983, 10.694], [-5.388, 5.39, 10.695], [-5.384, 8.981, 10.694], [-1.796, 5.391, 10.697], [-5.389, 1.8, 10.699], [-12.572, 5.391, 10.699], [1.796, 5.39, 10.695], [-1.792, 1.797, 10.694], [-10.775, 3.594, 10.706], [-10.775, 7.193, 10.708], [-7.186, 3.596, 10.708], [-7.184, 7.196, 10.706], [-3.59, 3.596, 10.705], [-3.592, 7.192, 10.707], [-0.003, 0.004, 10.706], [-0.002, 3.6, 10.71], [0.0, 7.192, 10.709], [-10.773, 3.592, 13.331], [-10.778, 7.185, 13.339], [-7.184, 3.598, 13.344], [-7.18, 7.19, 13.335], [-3.591, 3.59, 13.327], [-3.591, 7.185, 13.346], [3.586, 7.186, 13.35], [0.003, 3.596, 13.339], [0.002, 7.186, 13.342], [-8.971, 5.394, 13.114], [-8.975, 8.987, 13.11], [-5.386, 5.403, 13.103], [-5.38, 8.99, 13.121], [-1.784, 5.395, 13.113], [-5.386, 1.808, 13.117], [-12.575, 5.403, 13.113], [1.796, 5.399, 13.113], [-1.791, 1.802, 13.116], [-1.738, 2.443, 16.951], [1.851, 5.024, 16.941], [-5.325, 4.506, 16.947], [-1.721, 7.064, 16.964], [-8.91, 6.546, 16.96], [-5.335, 9.118, 16.953], [-12.5, 3.996, 16.953], [-2.856, 4.711, 18.627], [0.752, 7.282, 18.642], [-6.442, 6.771, 18.635], [-6.449, 2.157, 18.618], [-10.044, 8.822, 18.613], [-10.036, 4.203, 18.639], [0.739, 2.676, 18.621], [0.026, 5.13, 21.475], [0.026, 0.512, 21.475], [-3.566, 7.183, 21.475], [-3.566, 2.565, 21.475], [-7.158, 9.235, 21.475], [-7.158, 4.617, 21.475], [-10.75, 6.67, 21.475], [-1.171, 2.736, 23.088], [2.421, 5.301, 23.088], [-4.763, 4.788, 23.088], [-1.171, 7.354, 23.088], [-8.355, 6.841, 23.088], [-4.763, 9.406, 23.088], [-11.947, 4.275, 23.088], [-2.368, 4.959, 25.486], [1.224, 7.525, 25.486], [-5.96, 7.012, 25.486], [-5.96, 2.394, 25.486], [-9.552, 9.064, 25.486], [-9.552, 4.446, 25.486], [1.224, 2.907, 25.486], [0.026, 5.13, 27.099], [0.026, 0.512, 27.099], [-3.566, 7.183, 27.099], [-3.566, 2.565, 27.099], [-7.158, 9.235, 27.099], [-7.158, 4.617, 27.099], [-10.75, 6.67, 27.099]]}, "structure_relaxed_by_DFT": {"cell_angstrom": [[3.592, 7.184, 0.0], [-14.368, 3.592, 0.0], [0.0, 0.0, 32.599]], "elements": ["Cl", "Cl", "Cl", "Cl", "Cl", "Cl", "Cl", "Cl", "Cl", "Li", "Li", "Li", "Li", "Li", "Li", "Li", "Li", "Li", "Cl", "Cl", "Cl", "Cl", "Cl", "Cl", "Cl", "Cl", "Cl", "Li", "Li", "Li", "Li", "Li", "Li", "Li", "Li", "Li", "Cl", "Cl", "Cl", "Cl", "Cl", "Cl", "Cl", "Cl", "Cl", "Li", "Li", "Li", "Li", "Li", "Li", "Li", "Li", "Li", "Cl", "Cl", "Cl", "Cl", "Cl", "Cl", "Cl", "Cl", "Cl", "Li", "Li", "Li", "Li", "Li", "Li", "Li", "Li", "Li", "Bi", "Bi", "Bi", "Bi", "Bi", "Bi", "Bi", "Bi", "Bi", "Bi", "Bi", "Bi", "Bi", "Bi", "Bi", "Bi", "Bi", "Bi", "Bi", "Bi", "Bi", "Bi", "Bi", "Bi", "Bi", "Bi", "Bi", "Bi", "Bi", "Bi", "Bi", "Bi", "Bi", "Bi", "Bi", "Bi", "Bi", "Bi", "Bi", "Bi", "Bi", "Bi"], "positions_angstrom": [[-8.981, 5.385, 5.5], [-8.981, 8.977, 5.5], [-5.389, 5.385, 5.5], [-5.389, 8.977, 5.5], [-1.797, 5.385, 5.5], [-5.389, 1.793, 5.5], [-12.573, 5.385, 5.5], [1.795, 5.385, 5.5], [-1.797, 1.793, 5.5], [-10.778, 3.589, 5.667], [-10.778, 7.181, 5.667], [-7.186, 3.589, 5.667], [-7.186, 7.181, 5.667], [-3.594, 3.589, 5.667], [-3.594, 7.181, 5.667], [3.59, 7.181, 5.667], [-0.002, 3.589, 5.667], [-0.002, 7.181, 5.667], [-10.776, 3.592, 8.105], [-10.776, 7.184, 8.105], [-7.184, 3.592, 8.105], [-7.184, 7.184, 8.105], [-3.592, 3.592, 8.105], [-3.592, 7.184, 8.105], [0.0, 0.0, 8.105], [0.0, 3.592, 8.105], [0.0, 7.184, 8.105], [-8.98, 5.388, 8.105], [-8.98, 8.98, 8.105], [-5.388, 5.388, 8.105], [-5.388, 8.98, 8.105], [-1.796, 5.388, 8.105], [-5.388, 1.796, 8.105], [-12.572, 5.388, 8.105], [1.796, 5.388, 8.105], [-1.796, 1.796, 8.105], [-8.968, 5.39, 10.645], [-8.973, 8.98, 10.642], [-5.38, 5.386, 10.647], [-5.376, 8.98, 10.645], [-1.787, 5.389, 10.643], [-5.382, 1.796, 10.644], [-12.565, 5.387, 10.646], [1.806, 5.386, 10.646], [-1.784, 1.797, 10.644], [-10.763, 3.592, 10.691], [-10.77, 7.182, 10.695], [-7.177, 3.592, 10.698], [-7.17, 7.185, 10.695], [-3.582, 3.591, 10.693], [-3.588, 7.182, 10.696], [0.005, -0.001, 10.697], [0.01, 3.593, 10.697], [0.015, 7.185, 10.692], [-10.753, 3.593, 13.22], [-10.762, 7.178, 13.238], [-7.17, 3.591, 13.249], [-7.162, 7.193, 13.234], [-3.574, 3.588, 13.228], [-3.58, 7.178, 13.244], [3.604, 7.179, 13.246], [0.017, 3.597, 13.241], [0.025, 7.19, 13.222], [-8.962, 5.388, 13.093], [-8.966, 8.978, 13.077], [-5.375, 5.388, 13.102], [-5.372, 8.982, 13.105], [-1.78, 5.387, 13.082], [-5.375, 1.795, 13.081], [-12.56, 5.387, 13.091], [1.809, 5.389, 13.105], [-1.778, 1.797, 13.1], [-1.692, 2.417, 16.591], [1.883, 5.033, 16.579], [-5.282, 4.535, 16.585], [-1.66, 7.055, 16.606], [-8.854, 6.517, 16.6], [-5.302, 9.111, 16.582], [-12.444, 4.008, 16.598], [-2.795, 4.703, 18.246], [0.808, 7.284, 18.289], [-6.383, 6.784, 18.278], [-6.394, 2.162, 18.222], [-9.984, 8.817, 18.218], [-9.971, 4.193, 18.277], [0.793, 2.683, 18.25], [-0.148, 5.131, 20.899], [-0.148, 0.513, 20.899], [-3.74, 7.184, 20.899], [-3.74, 2.566, 20.899], [-7.332, 9.236, 20.899], [-7.332, 4.618, 20.899], [-10.924, 6.671, 20.899], [-1.345, 2.737, 22.511], [2.247, 5.302, 22.511], [-4.937, 4.789, 22.511], [-1.345, 7.355, 22.511], [-8.529, 6.842, 22.511], [-4.937, 9.408, 22.511], [-12.121, 4.276, 22.511], [-2.542, 4.96, 24.91], [1.05, 7.526, 24.91], [-6.134, 7.013, 24.91], [-6.134, 2.395, 24.91], [-9.726, 9.065, 24.91], [-9.726, 4.447, 24.91], [1.05, 2.908, 24.91], [-0.148, 5.131, 26.523], [-0.148, 0.513, 26.523], [-3.74, 7.184, 26.523], [-3.74, 2.566, 26.523], [-7.332, 9.236, 26.523], [-7.332, 4.618, 26.523], [-10.924, 6.671, 26.523]]}, "notes_on_the_results": {"why_null": "Values of contact_angle_degrees that aren't known to be sound are left out."}, "run_times": ["search of a film's placings with PET-MAD (114 atoms): 70 s on 16 vCPUs (AMD EPYC).", "r²SCAN+rVV10 relaxation of a slab, 5 runs (42 to 114 atoms): 30 to 333 s each on 16 vCPUs (AMD EPYC, Intel Xeon).", "r²SCAN+rVV10 relaxation of a joined cell (114 atoms): 320 s on 16 vCPUs (Intel Xeon).", "r²SCAN+rVV10 relaxation of a bare slab, 2 runs (72 atoms): 54 to 64 s each on 16 vCPUs (Intel Xeon).", "r²SCAN+rVV10 relaxation of a bare film in the DFT code, 2 runs (42 atoms): 40 to 59 s each on 16 vCPUs (AMD EPYC).", "r²SCAN+rVV10 single point of a crystal (2 atoms): 4 s on 16 vCPUs (Intel Xeon).", "HSE06 single point of a crystal (2 atoms): 6 s on 16 vCPUs (Intel Xeon).", "r²SCAN+rVV10 single point of a joined cell (114 atoms): 28 s on 16 vCPUs (AMD EPYC)."]}